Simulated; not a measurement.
{"formula": "CeIrI", "space_group": "P-3m1", "property": "magnetic ordering temperature, exchange couplings and magnons", "method": {"name": "r²SCAN linear response, with a classical Monte Carlo", "program": "The DFT code and UppASD 6.0.2", "known_error": "Our tests had too few crystals with such spins to give its error, but a weak ferromagnet's temperature can be over ten times too high."}, "notes": ["These values belong to the calculated collinear order, which may well not be the real one, and another order would have others.", "The spins are turned slightly, with all the electrons free to relax, and the energy is mapped on E = −Σ J e·e over pairs of unit vectors, so a positive J favours parallel spins.", "The response is on a k-mesh of 288 points, with 132 empty bands and a smearing of 0.1 eV.", "The Curie–Weiss temperature is much rougher than an ordering temperature, and can have the wrong sign where couplings compete.", "The remaining notes are on the crystal's structure and ground state.", "r²SCAN leaves the 4f electron of trivalent Ce at the Fermi level, which can make an insulator a metal. A partly filled 4f shell has several states in r²SCAN, and a calculation can end in one that is up to 0.1 eV per atom above the lowest.", "Without a U, r²SCAN+rVV10 can turn an insulating oxide or halide with moments into a metal.", "r²SCAN+rVV10 can give a metal moments that are too large, or that the real one lacks, and can choose the wrong order."], "caution": "Some of these results are doubtful; see the notes after them.", "structure": {"cell": {"a": 4.338, "c": 11.415}, "sites": [["Ce", "2c", 0, 0, 0.1644], ["Ir", "2d", "1/3", "2/3", 0.0036], ["I", "2d", "1/3", "2/3", 0.6479]], "relaxed_in": "r²SCAN+rVV10", "starting_structure": "a calculated one, made by putting other elements into a structure from the Materials Project or the Crystallography Open Database and relaxing it with the learned potential PET-OMat"}, "values": {"neel_temperature_K": null}, "ground_state": {"method": "r²SCAN+rVV10", "program": "dft", "energy_above_hull_meV_per_atom": 18, "magnetic_order": "antiferromagnetic", "kind_of_order_is_decided_in_this_method": false}, "notes_on_the_results": {"notes": ["Because of the f moments of Ce, none of the figures below is given as a value.", "An oxide or a halide without a gap is often a false metal, whose couplings can be far from the real crystal's.", "In this calculation it is a metal. Its spins are Ce 0.95 μB, with what they induce around them. Spin–orbit coupling is left out, and the functional describes the f moments of Ce badly, so what follows may be far from the truth.", "The chief couplings in meV, each with the first atom's number of such neighbours and how their spins lie: Ce–Ce −0.20 (1 at 3.75 Å, parallel), +0.24 (6 at 4.34 Å, parallel), +1.06 (6 at 5.74 Å, parallel), −0.03 (6 at 7.51 Å, parallel), −0.09 (3 at 8.40 Å, parallel), +0.07 (3 at 8.40 Å, parallel), −0.08 (6 at 9.45 Å, parallel).", "All of one atom's couplings add up to: Ce +6.94 meV. In such a sum each counts as positive where it favours this order. The model fades them out between 7 and 14 Å, and each sum is of the faded ones, though the chief couplings are given whole. In the model, parallel spins lie 0.02 meV per spin above this order, with the structure held.", "In the model this order is stable against every small turn, so no spiral, canting or other order lies lower.", "In a classical Monte Carlo (UppASD) it orders at 16 K, against 27 K in mean field. In one direction its order has next to no stiffness, since its layers or chains are hardly coupled or since couplings cancel, and a lone layer or chain of such spins never quite orders. So the Monte Carlo's figure is only an estimate: the temperature at which the order spreads across the finite sample that was simulated, or across one of its layers. Whether and where the real crystal orders would depend on its anisotropy and on quantum fluctuations, which are left out. The Curie–Weiss temperature is +27 K.", "Magnons, by UppASD's linear spin-wave theory without anisotropy: their band is 24 meV wide, and a softer mode lies below the long waves, so no speed is given for them. The higher magnons would be broadened by the electrons' spin flips. The model holds these small moments at a fixed size, so its magnons may be far off.", "The remaining notes are on the crystal's structure and ground state.", "The magnetic order is undecided, since the states that were compared may fill their orbitals differently.", "Spin–orbit coupling takes the ground state's density of states at the Fermi level from 0.38 to 0.59 per eV per atom. So large a change may come from a sharp peak, and is then unreliable."]}, "run_times": {"this_property": ["r²SCAN single point (12 atoms, 36 k-points, spin-polarised, light settings): 80 s on 4 vCPUs (Intel Xeon).", "r²SCAN single point with exchange couplings (12 atoms, 288 k-points, spin-polarised): 23 min on 32 vCPUs (Intel Xeon).", "UppASD, classical Heisenberg Monte Carlo temperature scan with the model's ground state and spin waves (4 spins and 260 couplings per cell, supercells of some thousands of spins): 44 s on 16 vCPUs (AMD EPYC).", "Together these used 13 vCPU-hours."]}}